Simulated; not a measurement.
{"formula": "Hf3ZrO8", "space_group": "P-1", "property": "effective masses", "method": {"name": "r²SCAN without spin–orbit coupling or phonons, as the bare bands' conductivity masses, averaged over each edge's carriers at 300 K", "program": "The DFT code and BoltzTraP2 26.3.1", "known_error": "In our tests against HSE06 with spin–orbit coupling, r²SCAN's mean masses were 8% off for the electrons of 12 semiconductors and 13% off for the holes of nine, which were mostly too light."}, "notes": ["A carrier's mass is the harmonic mean over directions.", "The distance to the next band is the least at one k-point, among the states within 0.1 eV of the edge.", "Coordinates of k are in the reciprocal axes of the conventional cell.", "The remaining notes are on the crystal's structure and ground state.", "The gap in r²SCAN is typically 20 to 30% too narrow, by our tests."], "structure": {"cell": {"a": 5.124, "b": 5.304, "c": 10.385, "alpha": 89.94, "beta": 89.92, "gamma": 80.54}, "sites": [["Hf", "2i", 0.2232, 0.2082, 0.4791], ["Hf", "2i", 0.2236, 0.2084, 0.9794], ["Hf", "2i", 0.2244, 0.7089, 0.7712], ["Zr", "2i", 0.224, 0.7088, 0.2711], ["O", "2i", 0.0497, 0.9791, 0.1281], ["O", "2i", 0.0504, 0.4769, 0.1206], ["O", "2i", 0.0526, 0.9777, 0.6284], ["O", "2i", 0.0536, 0.4797, 0.6207], ["O", "2i", 0.4289, 0.3458, 0.8335], ["O", "2i", 0.4303, 0.342, 0.3333], ["O", "2i", 0.4306, 0.844, 0.4175], ["O", "2i", 0.4314, 0.8451, 0.9164]], "relaxed_in": "r²SCAN", "starting_structure": "an ordered model of a disordered alloy, made by putting other elements into a structure from the Materials Project or the Crystallography Open Database and relaxing it with the learned potential PET-OMat"}, "values": {"electron_mass_mₑ": 1.7, "electron_masses_by_direction_mₑ": {"at 12° from the normal to the bc plane": 1.1, "at 10° from c": 1.4, "at 13° from b": 6.5}, "electron_density_of_states_mass_mₑ": 2.2, "effective_density_of_conduction_states_at_300_K_per_cm3": 8.4e+19, "conduction_bottom_at": "zone-boundary point k = (0.5, 0, 0)", "distance_to_the_next_conduction_band_eV": 0.27, "hole_mass_mₑ": 2.5, "hole_masses_by_direction_mₑ": {"along c": 1.5, "at 2° from b": 2.2, "normal to the bc plane": 16}, "hole_density_of_states_mass_mₑ": 3.8, "effective_density_of_valence_states_at_300_K_per_cm3": 1.9e+20, "valence_top_at": "Γ", "distance_to_the_next_valence_band_eV": 0.14}, "ground_state": {"method": "r²SCAN", "program": "dft", "energy_above_hull_meV_per_atom": 0, "magnetic_order": "none"}, "run_times": {"this_property": ["r²SCAN single point with band energies, 5 runs (24 atoms, 40 k-points): from 17 s (bands at 98 k-points) to 34 s (bands at 320 k-points) on 16 vCPUs (AMD EPYC), summing to 2.2 min.", "BoltzTraP2, band interpolation and Boltzmann transport (24 atoms, 7 bands, 628 irreducible k-points): 6 s on 4 vCPUs (AMD EPYC).", "Together these used 36 vCPU-minutes."]}}